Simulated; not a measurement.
{"formula": "Sr3Co4Si4", "space_group": "I-43m", "property": "magnetic moments under pressure", "method": {"name": "r²SCAN, from cells of slightly less and more volume with the shape and atoms relaxed, at 0 K", "program": "dft", "known_error": "In our tests of r²SCAN on three strongly magnetic metals, the net moment's fall with pressure was within 12% of the measured one in two of them, but three times too small in YFe₂, and in 29 crystals whose d ln m/d ln V was 1 or more, another meta-GGA found no magnetic order in half, and typically differed by a factor of two in the rest."}, "notes": ["The remaining notes are on the crystal's structure and ground state.", "r²SCAN puts the magnetic metals Cr, Fe and Co too low in energy beside many of their compounds, so one that has been made can seem unstable, most of all where that element is among its competing phases."], "caution": "The crystal's structure or ground state is in some doubt; see the notes after the results.", "values": {"log_moment_slope_with_log_volume": 7.16, "hydrostatic_bulk_modulus_GPa": 71.9}, "structure": {"cell": {"a": 7.331}, "sites": [["Sr", "6b", 0, 0.5, 0.5], ["Co", "8c", 0.1306, 0.1306, 0.1306], ["Si", "8c", 0.3156, 0.3156, 0.3156]], "relaxed_in": "r²SCAN", "starting_structure": "a calculated one from the Alexandria database"}, "ground_state": {"method": "r²SCAN", "program": "dft", "energy_above_hull_meV_per_atom": 84, "magnetic_order": "antiferromagnetic"}, "notes_on_the_results": {"notes": ["With 2% less and more volume (steps of 0.02 in ln V), and the shape and atoms relaxed, in the same magnetic order, the pressure changes by +1.48 and −1.40 GPa, which is a bulk modulus of 71.9 GPa.", "The integral of the spin density's size, which is 0.44 μB per atom, changes by −16.49% when squeezed and by +12.15% when stretched, so d ln m/d ln V is 7.16.", "The remaining notes are on the crystal's structure and ground state.", "DFT often gives a metal weak moments that the real one lacks, so this one's may not be real."]}, "run_times": {"this_property": ["r²SCAN relaxation in a fixed cell, 3 runs (22 atoms, 256 k-points, spin-polarised): from 22 s (3 steps) to 66 s (4 steps) on 16 vCPUs, summing to 2.3 min."]}}